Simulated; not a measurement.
{"formula": "La3BeSbS7", "space_group": "P6_3", "property": "lattice thermal conductivity", "of": {"temperature_K": 300}, "method": {"name": "the phonons' Boltzmann equation with three-phonon, four-phonon and isotope scattering, and wave-like tunnelling between branches, on forces from r²SCAN", "program": "The DFT code, phono3py 4.13 and FourPhonon 1.3, with our own scripts for the force constants", "known_error": "In our test of r²SCAN near 300 K on 44 crystals that are bonded in three dimensions, it lay typically 13% above single crystals' measured values and 50% above polycrystals', and one in ten was off by a factor of 2."}, "notes": ["The crystal is taken as perfectly ordered, and any mixing of its elements on one kind of site, as in a solid solution, would usually lower the conductivity, and greatly if their masses differ widely.", "The conductivity is a mean over directions, for the perfect lattice as it is at 0 K, whether or not that survives to this temperature.", "The force constants were fitted to the forces in 58 randomly displaced supercells, with Born charges found by perturbation theory with r²SCAN.", "The strongest bonds set the cubic forces' share, which says little of a loosely held atom.", "The carriers' medians are weighted by the heat that each mode carries, and that of the free path needn't be the product of the other two. These medians follow whichever modes still carry the heat, so more scattering can raise them.", "Branches are counted from the lowest at each wavevector.", "The phonons' mesh has 225 wavevectors, and a listed mode's share of the heat is that of all its equivalent wavevectors together. The modes nearest Γ also stand for the longer waves that the mesh misses, so their shares, and those of the lowest frequencies, depend on the mesh.", "Tunnelling between branches is in the conductivity, and is left out of the shares of the heat and of the medians.", "An element's sites are numbered in the order in which the structure lists them.", "Wavevectors q are in the reciprocal axes of the conventional cell.", "The values leave out spin–orbit coupling.", "The remaining notes are on the crystal's structure and ground state.", "The gap in r²SCAN is typically 20 to 30% too narrow, by our tests."], "structure": {"cell": {"a": 10.232, "c": 6.36}, "sites": [["La", "6c", 0.143, 0.3977, 0], ["Be", "2b", "1/3", "2/3", 0.4124], ["Sb", "2a", 0, 0, 0.2383], ["S", "2b", "1/3", "2/3", 0.7576], ["S", "6c", 0.0973, 0.2521, 0.5632], ["S", "6c", 0.1142, 0.5917, 0.2822]], "relaxed_in": "r²SCAN", "starting_structure": "a calculated one from the Materials Project"}, "values": {"conductivity_W_per_m_K": 1.2, "conductivity_by_axis_W_per_m_K": {"a": 1.1, "b": 1.1, "c": 1.4}, "isotopically_pure_conductivity_W_per_m_K": 1.2, "conductivity_in_100_nm_grains_W_per_m_K": 0.91, "conductivity_by_axis_within_one_100_nm_grain_W_per_m_K": {"a": 0.82, "b": 0.82, "c": 1.1}, "frequency_below_which_heat_is_carried_in_100_nm_grains_cm-1": {"50%": 37, "90%": 110}, "percent_of_heat_by_the_lowest_three_branches_in_100_nm_grains": 70, "lattice_thermal_diffusivity_mm2_per_s": 0.74, "isochoric_heat_capacity_MJ_per_m3_K": 1.58, "heat_carriers": {"median_free_path_nm": 28, "median_speed_km_per_s": 2.1, "median_lifetime_ps": 11, "percent_of_heat_capacity_that_carries_half_the_heat": 0.46}, "frequency_below_which_heat_is_carried_cm-1": {"50%": 33, "90%": 93}, "percent_of_heat_by_frequency_cm-1": {"0 to 20": 16, "20 to 40": 46, "40 to 60": 19, "60 to 80": 5, "80 to 100": 4, "100 to 120": 1, "120 to 140": 1, "140 to 160": 1, "160 to 180": 1, "over 180": 5}, "percent_of_heat_by_branch": {"1": 25, "2": 30, "3": 22, "4": 2, "5": 2, "6": 1, "7 to 72": 17}, "modes_that_carry_the_most_heat": [{"branch": 3, "at": "q = (1/5, 0, 0)", "equivalent_wavevectors": 6, "frequency_cm-1": 32, "speed_km_per_s": 3.9, "lifetime_ps": 16, "percent_of_heat": 9.1}, {"branch": 3, "at": "q = (1/5, 0, 1/9)", "equivalent_wavevectors": 12, "frequency_cm-1": 40, "speed_km_per_s": 3.5, "lifetime_ps": 9.0, "percent_of_heat": 7.0}, {"branch": 2, "at": "q = (1/5, 0, 1/9)", "equivalent_wavevectors": 12, "frequency_cm-1": 24, "speed_km_per_s": 2.4, "lifetime_ps": 20, "percent_of_heat": 6.9}, {"branch": 2, "at": "q = (1/5, 0, 0)", "equivalent_wavevectors": 6, "frequency_cm-1": 20, "speed_km_per_s": 2.5, "lifetime_ps": 27, "percent_of_heat": 6.9}, {"branch": 1, "at": "q = (1/5, 0, 0)", "equivalent_wavevectors": 6, "frequency_cm-1": 19, "speed_km_per_s": 2.4, "lifetime_ps": 27, "percent_of_heat": 6.0}, {"branch": 1, "at": "q = (1/5, 0, 1/9)", "equivalent_wavevectors": 12, "frequency_cm-1": 19, "speed_km_per_s": 2.0, "lifetime_ps": 18, "percent_of_heat": 4.6}, {"branch": 1, "at": "q = (0, 0, 1/9)", "equivalent_wavevectors": 2, "frequency_cm-1": 16, "speed_km_per_s": 2.8, "lifetime_ps": 40, "percent_of_heat": 3.1}, {"branch": 2, "at": "q = (0, 0, 1/9)", "equivalent_wavevectors": 2, "frequency_cm-1": 16, "speed_km_per_s": 2.5, "lifetime_ps": 41, "percent_of_heat": 2.7}], "heat_capacity_weighted_anharmonic_linewidth_percent_of_frequency": 2.4, "cubic_forces_at_classical_thermal_displacements_percent_of_harmonic": 19, "four_phonon_percent_of_heat_carrying_phonons_scattering": 5, "tunnelling_percent_of_conductivity": 18}, "ground_state": {"method": "r²SCAN", "program": "dft", "energy_above_hull_meV_per_atom": 96, "magnetic_order": "none"}, "notes_on_the_results": {"notes": ["The conductivity would be 4% higher without four-phonon scattering, and unchanged in the relaxation-time approximation.", "Our own correction for the longest sound waves, which phono3py's mesh samples poorly, gives 16% of the conductivity.", "The grains' walls are taken to scatter every phonon. The conductivity in grains includes 0.22 W/(m K) of tunnelling, which was calculated again with the walls' scattering added to the modes' widths. The values by axis within one grain include tunnelling.", "Tunnelling isn't calculated again for the mean values without four-phonon scattering and with one isotope of each element, but is held at 0.21 W/(m K).", "By the fitted force constants, the lowest optical mode at Γ is 54 cm⁻¹, with 70% of its kinetic energy on La, 15% on S and 14% on Sb; and the lowest mode of the waves that double the cell, at M, is 40 cm⁻¹, moving the atoms mostly perpendicular to c, with 57% of its kinetic energy on La, 22% on S (12% on S2) and 21% on Sb. Under 40 cm⁻¹ the fit can be off by tens of cm⁻¹, and can hide a weak instability. A mode can be low because its atoms are heavy, so these shares needn't show which atom is held most loosely.", "A separate calculation of its harmonic spectrum, by frozen waves, found no imaginary mode at its own wavevectors."]}, "run_times": {"this_property": ["Drawing of randomly displaced supercells: 2 s on 4 vCPUs (AMD EPYC).", "r²SCAN single point, 62 runs: from 11 s (72 atoms, 4 k-points) to 92 s (120 atoms, 9 k-points) on 16 vCPUs, summing to 39 min.", "r²SCAN DFPT permittivity and Born charges with their ground state (24 atoms, 45 k-points, further k-points of its own for the field's response): 60 s on 16 vCPUs (Intel Xeon).", "phono3py and FourPhonon, phonon Boltzmann transport with three-phonon scattering and randomly sampled four-phonon processes, after a fit of force constants to given forces (24 atoms, 225 three-phonon q-points): 2.5 min on 16 vCPUs (AMD EPYC).", "Together these used 11 vCPU-hours."]}}